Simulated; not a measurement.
{"formula": "Ca3AuAl3Sn2", "space_group": "P-62m", "property": "Mössbauer parameters", "of": {"nucleus": "119Sn"}, "method": {"name": "r²SCAN", "program": "dft", "known_error": "In our tests its isomer shifts missed 27 measured ones by 0.12 mm/s on average, and its splittings were typically a quarter off, and too large for tin(II)."}, "notes": ["The parameters are for atoms at rest. Velocities are for the γ ray of 23.87 keV. The splitting has the sign of eQVzz, for the excited level's tabulated quadrupole moment Q of −132 mb (Stone, IAEA, INDC(NDS)-0833, 2021).", "The isomer shift is against CaSnO₃ or SnO₂, from the density at the nucleus by a straight line that is fitted to the measured shifts of 27 sites. How well it ranks similar crystals hasn't been tested.", "Spin–orbit coupling is left out, which can move the gradients at and beside Au and Sn. In our tests it moved some heavy elements' by next to nothing, and Bi's in Bi₂Se₃ by over half."], "structure": {"cell": {"a": 7.298, "c": 4.494}, "sites": [["Ca", "3f", 0.4145, 0, 0], ["Au", "1a", 0, 0, 0], ["Al", "3g", 0.7744, 0, 0.5], ["Sn", "2d", "1/3", "2/3", 0.5]], "relaxed_in": "r²SCAN", "starting_structure": "a calculated one from the Alexandria database"}, "values": {"sites": {"Sn": {"isomer_shift_mm_per_s": 1.88, "quadrupole_splitting_mm_per_s": 1.84, "Vzz_1e21_V_per_m2": -22.2, "asymmetry": 0, "Vzz_axis": "along c"}}}, "ground_state": {"method": "r²SCAN", "program": "dft", "energy_above_hull_meV_per_atom": 16, "magnetic_order": "none"}, "notes_on_the_results": {"notes": ["By Löwdin's projections, Sn's valence shell holds 1.31 s and 3.19 p electrons, of which the p orbital along the axis of Vzz holds 1.28 electrons, and the two across it 0.95 each on average. These counts move charge from anions to cations, so they compare only between sites with like neighbours, and to about 0.03 electron. In our tests such counts followed large changes of a gradient, but not always those of about 10%. In a few test crystals an s electron was worth about +3.6 mm/s of shift, and a p electron −0.4."]}, "run_times": {"this_property": ["r²SCAN single point with electric field gradients (9 atoms, 2,178 k-points): 19 s on 16 vCPUs (AMD EPYC).", "r²SCAN single point with electric field gradients (9 atoms, 1,134 k-points): 31 s on 4 vCPUs (AMD EPYC).", "r²SCAN single point (9 atoms, 539 k-points): 17 s on 4 vCPUs (Intel Xeon).", "Together these used 8.3 vCPU-minutes."]}}